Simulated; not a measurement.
{"formula": "Sr3Fe2O6", "space_group": "R-3c", "property": "refractive index and optical absorption", "method": {"name": "r²SCAN+U by independent particles, moved to HSE06's gap, without excitons, local fields, phonons or spin–orbit coupling", "program": "dft", "known_error": "We have no test on magnets, and in our tests on 54 other crystals with direct gaps over 1.2 eV, it missed the refractive index measured below the gap by 3% on average."}, "notes": ["In a magnet one shift for all transitions is crude, and those within an ion's own shell, which colour many such crystals, are missing.", "The onsets share the error of HSE06's gap. In our tests on 44 magnetic insulators of 3d metals, HSE06 missed the measured gap, mostly an edge of absorption, by 0.7 eV on average, and was usually too wide.", "The remaining notes are on the crystal's structure and ground state.", "In our tests on oxides, the gap in r²SCAN with a U missed measured ones by 0.5 eV on average, and was about as often too wide as too narrow.", "r²SCAN+U can choose the wrong magnetic order, or give one to a crystal that really has none."], "caution": "Some of these results are doubtful; see the notes after them.", "structure": {"cell": {"a": 9.694, "c": 10.841}, "sites": [["Sr", "18e", 0.3672, 0, 0.25], ["Fe", "6a", 0, 0, 0.25], ["Fe", "6b", 0, 0, 0], ["O", "36f", 0.0199, 0.17, 0.3807]], "relaxed_in": "r²SCAN+U (U = 2.5 eV on Fe)", "starting_structure": "a guess, made by putting other elements into another crystal's structure, and relaxing or resizing it with learned potentials"}, "values": {"refractive_index_at_long_wavelengths": 2.02, "electronic_permittivity": 4.1, "refractive_index_at_589_nm": 2.1, "refractive_index_at_589_nm_by_polarisation": {"across c": 2.03, "along c": 2.23}, "birefringence_at_long_wavelengths": 0.158, "birefringence_at_589_nm": 0.207, "abbe_number": null, "onset_of_direct_absorption_at_1_per_μm_eV": 3.26, "onset_above_band_gap_eV": 0.72, "onset_of_direct_absorption_at_10_per_μm_eV": 3.58, "direct_absorption_at_589_nm_per_μm": 0, "efficiency_of_an_ideal_solar_cell_0.5_μm_thick_by_direct_absorption_percent": 2.7}, "ground_state": {"method": "r²SCAN+U", "program": "dft", "energy_above_hull_meV_per_atom": 61, "magnetic_order": "antiferromagnetic"}, "notes_on_the_results": {"notes": ["Every transition is moved up by 0.89 eV, which makes the least direct gap 2.54 eV, as in HSE06. That is also its band gap.", "The transition across r²SCAN+U's least direct gap is forbidden or nearly so: its Kane energy 2|p|²/m is under 0.01 eV. No transition at that point up to 3.0 eV higher has a mean Kane energy of 1 eV.", "Direct absorption that is under 1 per μm, but can still matter in a thick piece, begins at the least direct gap of 2.54 eV.", "Some polarisation reaches 1 per μm at 3.19 eV, and at 3.46 eV all of them do, a spread of 0.27 eV. By axis, it is first reached at 3.30 eV across c and 3.25 eV along c.", "Up to 10 eV, the mean ε₂, smoothed by 0.1 eV, has peaks of 2.7 at 5.1 eV, 4.4 at 5.9 eV and 4.1 at 9.3 eV.", "The mean index rises by 0.0645 from 656 to 486 nm, for an Abbe number of 17.0, which doesn't count, since the crystal absorbs at or near those wavelengths.", "Sunlight (AM1.5G) offers 5.7 mA/cm² above the band gap of 2.54 eV, of which a film 500 nm thick on a mirror, with no reflection at its front, absorbs 1.4. With only the radiative loss of a perfect absorber with that gap, a film's efficiency would be 2.7%.", "The order of its spins splits polarisations that the given structure makes alike, so the spread of the onsets is unsure, and the birefringence may owe something to that order.", "The remaining notes are on the crystal's structure and ground state.", "The crystal lies 61 meV per atom above another structure of this formula, one from the Materials Project in space group I4/mmm."]}, "run_times": {"this_property": ["HSE06 single point with band energies (44 atoms, 16 k-points, bands at 4 k-points, spin-polarised): 83 s on 32 vCPUs (AMD EPYC).", "r²SCAN+U single point with independent-particle optics (44 atoms, 64 k-points, 424 bands, k·p interpolation between the k-points, spin-polarised): 4.5 min on 16 vCPUs (AMD EPYC).", "r²SCAN+U single point with independent-particle optics (44 atoms, 64 k-points, 1 k-point for the optics, 162 empty bands, spin-polarised): 93 s on 16 vCPUs (AMD EPYC).", "Together these used 2.4 vCPU-hours."]}}